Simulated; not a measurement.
{"formula": "MgPu2Cl6", "space_group": "C2/m", "property": "effective masses", "method": {"name": "r²SCAN+rVV10 without spin–orbit coupling or phonons, as the bare bands' conductivity masses, averaged over each edge's carriers at 300 K", "program": "The DFT code and BoltzTraP2 26.3.1"}, "notes": ["A carrier's mass is the harmonic mean over directions.", "The distance to the next band is the least at one k-point, among the states within 0.1 eV of the edge.", "A density-of-states mass is that of one band with both spins which would hold as many carriers.", "The moments are held in their order, which a real crystal may have lost at 300 K. Another order, even of nearly the same energy, can halve or double a heavy mass.", "Values are capped at 50 mₑ. A heavier mass is only rough, and the interpolation's noise can make it far too light.", "In reality an actinide's 5f bands are much changed by spin–orbit coupling and by correlation, which are left out, so the figures for any edge that is made of them are only a rough guide.", "Coordinates of k are in the reciprocal axes of the conventional cell.", "The remaining notes are on the crystal's structure and ground state.", "A partly filled 5f shell has several states in r²SCAN, and a calculation can end in one that is up to 0.1 eV per atom above the lowest, with another gap and another ranking of the magnetic orders. In our tests, r²SCAN put plutonium's dihalides, Pu₂Cl₅ and Pu₂Br₅ 50 to 150 meV per atom below mixtures of the metal and the trihalide. That is doubtful, since a study of the phase diagram of Pu and PuCl₃ found no lower chloride (Los Alamos report LADC-5728).", "r²SCAN puts the filled 5f levels of plutonium too high and the empty ones too low, so the real gap may be much wider than r²SCAN's, as it was by 1.5 to 2 eV in our tests of three dioxides.", "With spin–orbit coupling a gap in r²SCAN+rVV10 is usually too narrow, so it needn't be nearer the real one than the gap without.", "r²SCAN+rVV10 can choose the wrong magnetic order, or give one to a crystal that really has none."], "caution": "Some of these results are doubtful; see the notes after them.", "structure": {"cell": {"a": 14.513, "b": 3.726, "c": 8.959, "beta": 103.32}, "sites": [["Mg", "2a", 0, 0, 0], ["Pu", "4i", 0.3336, 0, 0.638], ["Cl", "4i", 0.0148, 0, 0.2882], ["Cl", "4i", 0.3041, 0, 0.3196], ["Cl", "4i", 0.3798, 0, 0.9682]], "relaxed_in": "r²SCAN+rVV10", "starting_structure": "a calculated one from the Alexandria database"}, "values": {"electron_mass_mₑ": 6.2, "electron_masses_by_direction_mₑ": {"along b": 3.4, "at 24° from [101]": 6.6, "at 4° from [10−1]": 28}, "electron_mass_within_layers_mₑ": 4.5, "electron_density_of_states_mass_mₑ": 5.2, "effective_density_of_conduction_states_at_300_K_per_cm3": 3e+20, "conduction_bottom_at": "near k = (1, 0.44, −0.49)", "distance_to_the_next_conduction_band_of_its_spin_eV": 0.0, "distance_to_the_conduction_bottom_of_the_other_spin_eV": 0.99, "hole_mass_mₑ": 11, "hole_masses_by_direction_mₑ": {"along b": 3.9, "at 5° from a": "over 50", "at 5° from the normal to the ab plane": "over 50"}, "hole_mass_within_layers_mₑ": 7.7, "hole_density_of_states_mass_mₑ": 12, "effective_density_of_valence_states_at_300_K_per_cm3": 1.1e+21, "valence_top_at": "near k = (0.03, 0.47, −0.44)", "distance_to_the_next_valence_band_of_its_spin_eV": 0.0, "distance_to_the_valence_top_of_the_other_spin_eV": "over 3"}, "ground_state": {"method": "r²SCAN+rVV10", "program": "dft", "energy_above_hull_meV_per_atom": 118, "magnetic_order": "ferromagnetic", "kind_of_order_is_decided_in_this_method": false}, "notes_on_the_results": {"notes": ["Spin–orbit coupling, which is left out, takes much of r²SCAN+rVV10's gap, so the real masses may be far from these, and even several times lighter.", "The valence band comes within 0.02 eV of its top at a point near k = (1, 0.44, −0.49) too.", "Holes, whose edge lies at a point near k = (0.03, 0.47, −0.44): 3.89 mₑ along b, 330 at 5° from a and 1200 at 5° from the normal to the ab plane, with a harmonic mean of 11.5. Within the layers the mass runs from 3.89 mₑ along b to 640 at 24° from [101], with a harmonic mean of 7.73, or 7.21 with the heavier counted as 50. Their band comes within 0.02 eV of that edge at a point near k = (1, 0.44, −0.49), where the gap counts as direct. Their density-of-states mass, that of one band with both spins which would hold as many carriers as all their valleys do, is 12.3 mₑ. At the edge's own wavevector, the next band of its spin lies 0.03 eV lower. Among the states within 0.1 eV of the edge, that vertical distance falls to zero. The other spin's edge lies about 4.16 eV lower.", "HSE06 puts the conduction bottom at zone-boundary point k = (0.5, 0.5, −0.5), so the electrons' masses may differ from these.", "HSE06 puts the valence top near k = (0.67, 0.33, −0.33), so the holes' masses may differ from these.", "The gap of these bands, 0.13 eV, is well under HSE06's, 1.22, so their edges may be other states than the real ones, or have other shapes.", "The remaining notes are on the crystal's structure and ground state.", "The ground state's moments on plutonium are the spins alone, without the orbital moments that spin–orbit coupling brings. The real moments on plutonium, and their order, may be quite different, or they may vanish.", "The magnetic order is undecided, since the lowest states are too close to rank with confidence."], "on_the_method": {"known_error": "We have no test on magnets or on bands as narrow as its electrons' and holes', whose masses depend strongly on the functional, and whose real carriers often hop as small polarons."}}, "run_times": {"this_property": ["r²SCAN+rVV10 single point with band energies, 6 runs (9 atoms, 192 k-points, spin-polarised): from 23 s (bands at 1 k-point) to 88 s (bands at 320 k-points) on 16 vCPUs, summing to 5.5 min.", "BoltzTraP2, band interpolation and Boltzmann transport (9 atoms, 7 bands, 566 irreducible k-points): 8 s on 4 vCPUs (AMD EPYC).", "Together these used 89 vCPU-minutes."]}}